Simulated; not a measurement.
{"formula": "WPd12", "space_group": "Im-3", "property": "relaxed structure and formation energy", "method": {"name": "r²SCAN", "program": "dft", "known_error": "On alloys and other crystals with few anions or none in our tests, it missed measured formation enthalpies by 0.05 eV per atom and volumes by 1.5% on average. Its competing phases and elements may have used any of our builds. Put on one zero, their energies agreed within 0.13 meV per atom in nine of ten, but about one magnetic run in fifty ended in another state."}, "notes": ["A learned potential took the relaxation's first steps, and DFT finished it. No distortion of lower symmetry was looked for, except any that an order of spins or orbitals brings, so the crystal may be unstable against one.", "The values with spin–orbit coupling rest on a further run, with no atom moved. All the others leave it out.", "The hull is built from a list of measured and predicted phases of these elements, in the same method. Most of those were relaxed by a learned potential and then loosely by DFT, which in a few left the potential's cell as it was.", "In our tests the cohesive energies of 22 transition metals missed by 0.4 eV per atom on average, and a compound carries its elements' errors in proportion.", "The states at the Fermi level are averaged over about 0.1 eV.", "The formation energy is relative to bcc W and fcc Pd (ferromagnetic in r²SCAN, unlike the real metal; the moments lower that metal by about 10 meV per Pd atom).", "Our list of phases has no other structure of this formula, so none was compared."], "structure": {"cell": {"a": 7.386}, "sites": [["W", "2a", 0, 0, 0], ["Pd", "24g", 0, 0.1835, 0.3071]], "relaxed_in": "r²SCAN", "before_relaxation": {"source": "a calculated one from the Open Quantum Materials Database", "space_group": "Im-3", "cell": {"a": 7.455}, "sites": [["W", "2a", 0, 0, 0], ["Pd", "24g", 0, 0.1835, 0.3067]]}}, "values": {"formation_energy_eV_per_atom": -0.005, "energy_above_hull_meV_per_atom": 69, "cohesive_energy_eV_per_atom": 4.4, "band_gap_eV": 0.0, "states_at_fermi_level_per_eV_per_atom": 0.76, "unenhanced_sommerfeld_coefficient_mJ_per_K2_per_mol_of_atoms": 1.79, "density_g_per_cm3": 12.04, "volume_Å3_per_atom": 15.5, "magnetic_order": "none", "formation_energy_with_spin_orbit_eV_per_atom": -0.003, "band_gap_with_spin_orbit_eV": 0.0, "states_at_fermi_level_with_spin_orbit_per_eV_per_atom": 0.71, "dimensions_of_bonding": 3, "is_polar": false, "nearest_neighbours_Å": {"W–Pd": 2.64}, "neighbours": {"W": "12 Pd at 2.64 Å [icosahedron]", "Pd": "1 W at 2.64 Å and 10 Pd at 2.71 to 2.85 Å"}, "lowest_mixture_of_other_formulas": [{"formula": "WPd8", "space_group": "I4/mmm", "share_of_atoms": 0.692, "formation_energy_eV_per_atom": -0.107, "structure_is_from": "Alexandria"}, {"formula": "Pd", "share_of_atoms": 0.308}], "energy_above_that_mixture_meV_per_atom": 69}, "notes_on_the_results": {"notes": ["No lower state came from starting with parallel spins."]}, "run_times": {"relaxation_and_ground_state": ["The learned potential PET-MAD, first guess at the structure, which DFT may not use (13 atoms): 14 s on 4 vCPUs (AMD EPYC).", "r²SCAN single point, 5 runs (13 atoms): from 4 s (6×6×6 k-mesh, light settings) to 25 s (8×8×8 k-mesh) on 4 vCPUs, summing to 64 s.", "r²SCAN relaxation (13 atoms, 6×6×6 k-mesh, 5 steps): 10 s on 4 vCPUs (Intel Xeon 6975P-C).", "r²SCAN single point with band energies (13 atoms, 6×6×6 k-mesh, bands at 90 k-points): 16 s on 4 vCPUs (AMD EPYC 9R45).", "r²SCAN single point with density of states (13 atoms, 5×5×5 k-mesh, 10×10×10 k-mesh for the density of states): 33 s on 4 vCPUs (Intel Xeon).", "r²SCAN+SOC single point with density of states (13 atoms, 5×5×5 k-mesh, 10×10×10 k-mesh for the density of states): 82 s on 4 vCPUs (Intel Xeon Platinum 8375C).", "Together these used 15 vCPU-minutes."]}}